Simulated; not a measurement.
{"material": "amorphous Hf₀.₈Al₀.₂O₁.₁₆N₀.₅ on InGaAs₂", "family": "amorphous insulators on silicon, germanium and other cubic channels", "design": {"channel": "InGaAs2", "host": "Hf", "guest": "Al", "share": 0.2, "nitrogen": 0.3}, "what": "one cell of amorphous Hf₀.₈Al₀.₂O₁.₁₆N₀.₅", "formula": "Al8Hf32N20O46", "method": "Quenched from the melt with the learned potential PET-MAD, which also gave the vibrations, and relaxed with its cell in r²SCAN (our DFT code). The gap with vibrations is from one snapshot, so its difference from the gap at rest is noisy. A gap is at Γ. It passes over one filled level for every 20 anions, and up to as many empty ones that are spread over fewer than ten atoms. The optical permittivity is from r²SCAN in VASP.", "check_against_measurements": {"summary": "This method failed its check, against internal photoemission from one group on 12 channels and photoemission from seven groups on silicon. Between channels, a change in the insulator's conduction edge over the channel's valence edge was 0.68 eV off (root mean square), where 0.5 was allowed and predicting no change gives 0.70. A change of insulator was 0.69 eV off for electrons, against 0.64, and 0.87 for holes, against 0.92. Without silica, both were about twice as far off as predicting no change. Against internal photoemission, the conduction edges of insulators other than silica lay 0.5 eV too low on silicon, on average, and 0.5 eV too high on germanium. Barriers for holes were 0.7 eV too high on average, and Al₂O₃'s and HfO₂'s on silicon 0.9 to 2.3 eV too high. Nine of the alloy channels weren't compared, SiGe among them. The channel's gap, which the barrier for electrons subtracts, is unchecked, as are the density, the permittivity and the bonds.", "properties": {}}, "caveats": ["By our own rule, a cell is partly crystallised if its cations' strongest Bragg peak is over half a perfect crystal's. Glassy ones have 0.15 to 0.4 of it, and some lie between.", "The hybrid's gaps of these glasses can miss those of real films by about 2 eV either way. Silica's is 9.9 eV against a measured 8.9 (Afanas'ev and Stesmans, 2000)."], "quench_ps": 13.8, "partly_crystallised": false, "density_g_cm3": 8.345, "optical_permittivity_zz": 4.581, "gap_ev": {"r2scan": 3.278, "hse06": 4.119, "dielectric_dependent_pbe0": 4.613, "dielectric_dependent_pbe0_with_vibrations": 4.443}, "cations": {"Al": {"anions_around": 4.625, "median_bond_angstrom": 1.835}, "Hf": {"anions_around": 5.969, "median_bond_angstrom": 2.125}}, "largest_force_left_ev_angstrom": 0.036, "structure_from_learned_potential": {"lattice_angstrom": [[11.198, 0.0, 0.0], [0.0, 11.198, 0.0], [0.0, 0.0, 11.198]], "sites_fractional": [["O", 0.5241, 0.4371, 0.3051], ["Al", 0.3696, 0.6404, 0.9607], ["Hf", 0.7351, 0.8832, 0.9283], ["Hf", 0.5822, 0.4432, 0.495], ["Hf", 0.7243, 0.6816, 0.1521], ["Hf", 0.9101, 0.4498, 0.1286], ["O", 0.8807, 0.3432, 0.9804], ["O", 0.1702, 0.2866, 0.4058], ["O", 0.4584, 0.9626, 0.5844], ["N", 0.7403, 0.499, 0.1553], ["O", 0.3565, 0.7658, 0.3418], ["O", 0.5483, 0.0892, 0.007], ["Hf", 0.4621, 0.2271, 0.0691], ["Hf", 0.4214, 0.105, 0.3162], ["N", 0.7237, 0.5787, 0.4984], ["Hf", 0.7215, 0.6343, 0.6799], ["Al", 0.2824, 0.8769, 0.8938], ["Hf", 0.4603, 0.8492, 0.1445], ["Al", 0.9972, 0.2483, 0.9097], ["Hf", 0.0318, 0.2249, 0.6511], ["O", 0.5459, 0.5677, 0.6653], ["O", 0.4997, 0.59, 0.8938], ["O", 0.4825, 0.1737, 0.7892], ["N", 0.787, 0.0506, 0.302], ["N", 0.1502, 0.927, 0.9861], ["Hf", 0.2, 0.0777, 0.0857], ["Hf", 0.8766, 0.8987, 0.3509], ["N", 0.7065, 0.326, 0.4242], ["O", 0.7145, 0.7995, 0.7394], ["Hf", 0.9164, 0.5895, 0.4632], ["N", 0.3237, 0.0136, 0.7997], ["O", 0.1076, 0.3634, 0.9319], ["Hf", 0.2662, 0.9592, 0.6361], ["O", 0.0605, 0.6038, 0.8141], ["O", 0.926, 0.3063, 0.7667], ["Hf", 0.419, 0.6067, 0.2657], ["N", 0.566, 0.1901, 0.2216], ["Hf", 0.1322, 0.0943, 0.4194], ["Hf", 0.0365, 0.8103, 0.082], ["N", 0.3853, 0.6933, 0.1104], ["O", 0.5213, 0.3708, 0.0014], ["O", 0.7427, 0.7095, 0.9697], ["N", 0.9227, 0.8505, 0.907], ["Hf", 0.3056, 0.2073, 0.7986], ["Hf", 0.0002, 0.3433, 0.363], ["O", 0.5553, 0.3457, 0.6384], ["N", 0.2816, 0.9827, 0.4214], ["O", 0.2972, 0.4742, 0.2228], ["N", 0.824, 0.7317, 0.3068], ["Hf", 0.2224, 0.3758, 0.0842], ["O", 0.6783, 0.3015, 0.821], ["O", 0.1355, 0.7713, 0.221], ["O", 0.9508, 0.5102, 0.3058], ["N", 0.8661, 0.2842, 0.2322], ["O", 0.7946, 0.0641, 0.0432], ["O", 0.348, 0.0096, 0.169], ["O", 0.9453, 0.9237, 0.1767], ["Hf", 0.9197, 0.121, 0.1658], ["O", 0.6144, 0.9719, 0.8146], ["Hf", 0.9007, 0.6603, 0.8841], ["Hf", 0.6625, 0.0399, 0.1582], ["O", 0.2336, 0.5757, 0.6645], ["O", 0.3261, 0.2467, 0.2103], ["O", 0.2911, 0.7269, 0.8538], ["Hf", 0.6755, 0.348, 0.2469], ["N", 0.3933, 0.519, 0.4632], ["O", 0.5178, 0.9492, 0.3265], ["O", 0.0979, 0.104, 0.2404], ["O", 0.1738, 0.1113, 0.6029], ["O", 0.5203, 0.762, 0.5205], ["O", 0.1732, 0.3152, 0.7121], ["Al", 0.6132, 0.2156, 0.7044], ["Hf", 0.7778, 0.165, 0.454], ["Hf", 0.0996, 0.7074, 0.662], ["Hf", 0.3295, 0.3667, 0.369], ["O", 0.7452, 0.8795, 0.4912], ["N", 0.2886, 0.2086, 0.9834], ["O", 0.0736, 0.6922, 0.4745], ["O", 0.2653, 0.5161, 0.9758], ["N", 0.6417, 0.8699, 0.096], ["N", 0.7801, 0.5327, 0.8114], ["O", 0.2785, 0.7834, 0.5615], ["O", 0.4227, 0.8982, 0.9696], ["N", 0.9616, 0.1843, 0.4807], ["Hf", 0.6326, 0.9394, 0.6328], ["Al", 0.4792, 0.0239, 0.8769], ["Al", 0.0436, 0.9529, 0.8446], ["Hf", 0.1811, 0.8098, 0.3834], ["N", 0.5795, 0.6929, 0.26], ["O", 0.0798, 0.3728, 0.1822], ["O", 0.9794, 0.4334, 0.5202], ["O", 0.959, 0.632, 0.0535], ["N", 0.6915, 0.1092, 0.6071], ["O", 0.0357, 0.1543, 0.0314], ["Hf", 0.1938, 0.4744, 0.8129], ["Al", 0.8092, 0.3782, 0.8428], ["N", 0.1198, 0.8771, 0.7197], ["O", 0.3634, 0.3876, 0.7987], ["Al", 0.426, 0.8766, 0.4454], ["Hf", 0.5337, 0.4352, 0.8295], ["Hf", 0.3913, 0.6342, 0.5959], ["Hf", 0.6667, 0.7298, 0.4123], ["O", 0.028, 0.1124, 0.8049], ["O", 0.4179, 0.2319, 0.4382], ["O", 0.0412, 0.9317, 0.4194], ["O", 0.9128, 0.6721, 0.641]]}, "structure_after_r2scan": {"lattice_angstrom": [[11.271, 0.019, -0.315], [0.019, 11.086, 0.164], [-0.315, 0.164, 11.068]], "sites_fractional": [["O", 0.541, 0.4403, 0.2845], ["Al", 0.3682, 0.6409, 0.9855], ["Hf", 0.7492, 0.896, 0.9288], ["Hf", 0.609, 0.4347, 0.4643], ["Hf", 0.7151, 0.6867, 0.1475], ["Hf", 0.9175, 0.4649, 0.105], ["O", 0.8887, 0.3545, 0.9628], ["O", 0.1507, 0.2897, 0.4126], ["O", 0.4604, 0.9629, 0.5886], ["N", 0.7475, 0.5073, 0.1339], ["O", 0.3486, 0.723, 0.3897], ["O", 0.5375, 0.0916, 0.0045], ["Hf", 0.4541, 0.2154, 0.0878], ["Hf", 0.4223, 0.0828, 0.3327], ["N", 0.7158, 0.5892, 0.5056], ["Hf", 0.6701, 0.6395, 0.6783], ["Al", 0.2781, 0.8707, 0.8895], ["Hf", 0.4616, 0.8464, 0.1463], ["Al", 0.0015, 0.2567, 0.8939], ["Hf", 0.0341, 0.2571, 0.6308], ["O", 0.5097, 0.5732, 0.7139], ["O", 0.5123, 0.5886, 0.9624], ["O", 0.4814, 0.1739, 0.7746], ["N", 0.7977, 0.0529, 0.2863], ["N", 0.1538, 0.9274, 0.9831], ["Hf", 0.1991, 0.0742, 0.0861], ["Hf", 0.8794, 0.8963, 0.3393], ["N", 0.7358, 0.3262, 0.3976], ["O", 0.7317, 0.7978, 0.7353], ["Hf", 0.9098, 0.5892, 0.4722], ["N", 0.3238, 0.0185, 0.8059], ["O", 0.1094, 0.3727, 0.9287], ["Hf", 0.2679, 0.9686, 0.6395], ["O", 0.0665, 0.6083, 0.8131], ["O", 0.9197, 0.3135, 0.7497], ["Hf", 0.4169, 0.5933, 0.274], ["N", 0.5601, 0.1654, 0.2389], ["Hf", 0.123, 0.0911, 0.4204], ["Hf", 0.0343, 0.8065, 0.0672], ["N", 0.3569, 0.7052, 0.1318], ["O", 0.5543, 0.3508, 0.0425], ["O", 0.7627, 0.723, 0.9704], ["N", 0.9286, 0.8666, 0.8919], ["Hf", 0.308, 0.2129, 0.7983], ["Hf", 0.9747, 0.3434, 0.3531], ["O", 0.5807, 0.3568, 0.6152], ["N", 0.2743, 0.9718, 0.4212], ["O", 0.2982, 0.461, 0.2294], ["N", 0.8117, 0.7292, 0.3139], ["Hf", 0.2139, 0.368, 0.092], ["O", 0.6721, 0.3109, 0.8279], ["O", 0.1287, 0.7726, 0.2217], ["O", 0.9377, 0.5152, 0.3098], ["N", 0.8628, 0.2868, 0.2013], ["O", 0.7909, 0.0652, 0.0243], ["O", 0.3552, 0.0059, 0.1694], ["O", 0.9368, 0.9119, 0.1629], ["Hf", 0.9208, 0.1239, 0.1496], ["O", 0.6136, 0.9657, 0.8145], ["Hf", 0.896, 0.6793, 0.8411], ["Hf", 0.6667, 0.0423, 0.1464], ["O", 0.2357, 0.5681, 0.6582], ["O", 0.3128, 0.2326, 0.2214], ["O", 0.2875, 0.7128, 0.8617], ["Hf", 0.6788, 0.3558, 0.2065], ["N", 0.407, 0.4932, 0.4591], ["O", 0.5067, 0.913, 0.3495], ["O", 0.0932, 0.0977, 0.2367], ["O", 0.1796, 0.1252, 0.5995], ["O", 0.5327, 0.7512, 0.5473], ["O", 0.182, 0.331, 0.7145], ["Al", 0.6096, 0.2267, 0.7019], ["Hf", 0.7729, 0.1542, 0.4469], ["Hf", 0.1123, 0.712, 0.6642], ["Hf", 0.3154, 0.3486, 0.3808], ["O", 0.7422, 0.901, 0.4804], ["N", 0.2864, 0.2086, 0.9873], ["O", 0.0747, 0.6843, 0.4759], ["O", 0.2782, 0.5069, 0.9934], ["N", 0.6464, 0.8722, 0.0982], ["N", 0.7663, 0.5435, 0.8024], ["O", 0.2876, 0.7877, 0.5822], ["O", 0.4262, 0.8839, 0.9652], ["N", 0.9549, 0.1754, 0.4751], ["Hf", 0.6375, 0.9463, 0.6316], ["Al", 0.4801, 0.0186, 0.8721], ["Al", 0.0489, 0.9677, 0.8358], ["Hf", 0.1769, 0.802, 0.3848], ["N", 0.5702, 0.6952, 0.2534], ["O", 0.0718, 0.3831, 0.1849], ["O", 0.9754, 0.4232, 0.529], ["O", 0.972, 0.6332, 0.0279], ["N", 0.6899, 0.1171, 0.6094], ["O", 0.0387, 0.1601, 0.0222], ["Hf", 0.2044, 0.4855, 0.8231], ["Al", 0.8069, 0.3865, 0.8248], ["N", 0.1306, 0.883, 0.7248], ["O", 0.3798, 0.3892, 0.8245], ["Al", 0.4141, 0.8571, 0.4719], ["Hf", 0.5426, 0.4467, 0.8711], ["Hf", 0.384, 0.6185, 0.5825], ["Hf", 0.6559, 0.7503, 0.4062], ["O", 0.0404, 0.129, 0.7939], ["O", 0.41, 0.2129, 0.4488], ["O", 0.0391, 0.9256, 0.4227], ["O", 0.9292, 0.6835, 0.6436]]}, "run_times": ["r²SCAN and HSE06 on the channel's crystal in our DFT code (8 atoms): 279 s on 16 vCPUs (AMD EPYC).", "melt, quench and vibrations of the glass with PET-MAD, 6 runs (106 atoms): 945 to 2,847 s each on 4 vCPUs (AMD EPYC, Intel Xeon).", "r²SCAN relaxation of the glass in our DFT code, 6 runs (106 atoms): 215 to 670 s each on 16 vCPUs (AMD EPYC, Intel Xeon).", "levels of the glass in our DFT code, once with HSE06 and twice with dielectric-dependent PBE0, 6 runs (106 atoms): 436 to 1,176 s each on 16 vCPUs (AMD EPYC, Intel Xeon).", "melt and quench of the insulator on the channel with PET-MAD, 10 runs (247 atoms): 934 to 1,339 s each on 16 vCPUs (AMD EPYC).", "r²SCAN relaxation of the stack in our DFT code, 10 runs (247 atoms): 540 to 1,476 s each on 16 vCPUs (Intel Xeon)."]}